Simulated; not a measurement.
{"step": "TiF4* → TiF3* + F*", "face": "Ti₅Si₃(0001)", "about": "Part of a network of reactions for the thermal atomic layer deposition of Ti5Si3 on itself. The slab was cut from the crystal at rev-vdW-DF2's lattice (a = 7.444, c = 5.105 Å), and is 7.7 Å thick, with its lowest 53% of atoms held and Si and Ti outermost. In rev-vdW-DF2 it had the lowest surface energy of 13 endings of 3 low-index faces that aren't polar, each in its smallest cell, at chemical potentials midway between those of the film's equilibria with its two neighbouring solids. It's a magnet in rev-vdW-DF2, with up to 0.3 μB on an atom, and the learned potentials that proposed its structures take no spin. In rev-vdW-DF2's tests of this slab with Cl, CO and an adatom, a finer k-mesh than the energies' moved an energy of adsorption by up to 0.005 eV (0.2%), and more held layers by 0.08 eV (3.8%), where the percentages are of those energies' mean size. The moments lie in the slab's held underside, and the calculated crystal has none. They vary by a few μB a cell with the method and the k-mesh, at little cost in energy. r²SCAN+rVV10 would make the clean slab a stronger magnet, and 10 meV an atom lower than without spin, but that state isn't used.", "method": "Plane-wave PAW DFT in our DFT code. rev-vdW-DF2 made the structures and vibrations, from starts that learned potentials proposed, and r²SCAN+rVV10, optB88-vdW and RPBE are single points on those structures. optB88-vdW is close kin to rev-vdW-DF2, so their agreement shows little, and RPBE has no dispersion, so it binds large fragments too weakly. A star marks what is adsorbed. Each fragment is alone in its cell on a clean face, where a film that grows is crowded and rough. Energies are electronic, with no zero-point energy unless they say so. The slab is Ti54Si36, with its lowest 48 atoms held, in a cell of 1.44 nm² by 25 Å, with a dipole correction. Its k-mesh is 2×2 shifted for structures and 3×3 shifted for energies, which are extrapolated from a Gaussian smearing of 0.2 eV. Each energy had a search for lower electronic states. rev-vdW-DF2's also tested for a magnet, and the other methods have spin only where it found one. Wavenumbers are with the slab held still, so by the reduced mass the stretch of a bond to one of its atoms is too low, by up to about half where that atom is much the lighter. Reactants and products are each at their lowest found, and apart, from runs that aren't among those timed here. For a metal complex that any cycle doses, a whole silane, H2, O2, O3 and N2O, that is only among the forms in which it lands from the gas. Free molecules and solids were relaxed in rev-vdW-DF2 too, in cells and meshes of their own, and each method has one cutoff for them and the slab. Atoms count as bonded within 1.22 times the sum of their covalent radii plus 0.1 Å, and hollows of different stacking aren't told apart.", "search": "The learned potential PET-MAD began 18 scans and 40 guesses with the bonds half made, and refined the lowest, which it also tried at 24 other places. Another learned potential climbed from 32 copies of the lowest tops. DFT tried 3 of the lowest paths, and a lower one may exist. Moves between sites and conformers are taken to be faster than the step. One calculator jumped between all these structures, which is the likely cause of any warning on its trajectory's energy.", "known_errors": ["Against 15 barriers of small molecules on Ru, Rh, Ir and NiAl, derived from measurements (three are those of functionals that match molecular beams, one of them RPBE), the mean absolute error was 0.41 eV (46% of the mean size) in rev-vdW-DF2, 0.50 (55%) in r²SCAN+rVV10, 0.35 (39%) in optB88-vdW and 0.16 (18%) in RPBE. On average rev-vdW-DF2 put the 7 from the gas 0.56 eV (77%) too low, the 5 splittings on the surface 0.29 eV (31%) too low and the 3 recombinations 0.28 eV (22%) too high. In rev-vdW-DF2, 29 differences between them of over 0.2 eV (0.87 on average) were 58% off, and 86% had the right sign. So rev-vdW-DF2 missed our pass mark (0.2 eV and 25%, with differences under 50% off and 85% right in sign). RPBE met it. Trends between faces are barely tested. No measured case had a halogen, a precursor or a large ligand, or was on Mo or a silicide.", "In all 26 whole reactions that were checked against tabulated enthalpies (of metal halides, carbonyls and RuO₄), all four methods put the way from the gaseous precursor to the film too far uphill, by a mean 1.6 to 1.9 eV a molecule (47% to 57% of the mean size). Their spread doesn't show this error, and how it's shared among the steps is unknown.", "A random 162 steps were searched again on PET-MAD alone, about three times as hard and from another seed. In rev-vdW-DF2 its top was over 0.1 eV lower (about 14% of a typical barrier) in 24, and that much higher in 11. Only 10 of the lower ones were converged saddles that lead to the products, and those were at most 0.5 eV lower.", "As a test of the program alone, VASP made r²SCAN+rVV10 single points on the same structures for 1099 steps of smaller fragments without spin. Its barriers differed from our DFT code's by a mean 0.004 eV (0.6% of their mean size), and by at most 0.03."], "outcome": "The top is a saddle that was converged on DFT's forces, with a negative curvature along its mode. DFT relaxations from its two sides gave the structures before and after it. Those could stop at 0.05 eV/Å, so either may be a shelf and no true minimum.", "top_above_the_reactants_eV": {"rev-vdW-DF2": 0.01, "r²SCAN+rVV10": 0.01, "optB88-vdW": 0.01, "RPBE": -0.01, "range": "0.02 eV, of values near zero (0.00 eV without RPBE)"}, "top_above_the_free_molecule_eV": {"rev-vdW-DF2": -2.42, "r²SCAN+rVV10": -2.76, "optB88-vdW": -2.52, "RPBE": -1.12, "range": "1.64 eV, 74% of their mean size (0.34 eV without RPBE)", "signs": "agree"}, "reaction_energy_eV": {"rev-vdW-DF2": -1.25, "r²SCAN+rVV10": -1.32, "optB88-vdW": -1.17, "RPBE": -1.15, "range": "0.17 eV, 14% of their mean size (0.15 eV without RPBE)", "signs": "agree"}, "rates": {"about": "By transition-state theory, at kT/h over the highest in free energy of the top and the two sides, with no tunnelling, diffusion or count of equivalent paths. Where two fragments meet, a constant is per site, and is to be multiplied by both coverages. The adsorbate's atoms vibrate harmonically on a rigid slab, with imaginary modes and those under 50 cm⁻¹ raised to that, which understates the entropy of what is loosely bound.", "°C": [200, 300, 400], "forward": {"rev-vdW-DF2_zero_point_change_to_the_top_eV": 0.0, "rev-vdW-DF2_prefactor_over_the_top_at_300_°C_per_s": "2.1e+12", "log10_rate_constant_per_s": {"rev-vdW-DF2": [12.3, 12.3, 12.3], "r²SCAN+rVV10": [12.2, 12.2, 12.3], "optB88-vdW": [12.2, 12.3, 12.3], "RPBE": [12.5, 12.5, 12.4], "range": [0.3, 0.3, 0.1], "range_without_RPBE": [0.1, 0.1, 0.0]}}, "backward": {"rev-vdW-DF2_zero_point_change_to_the_top_eV": 0.01, "rev-vdW-DF2_prefactor_over_the_top_at_300_°C_per_s": "5.7e+12", "log10_rate_constant_per_s": {"rev-vdW-DF2": [-0.8, 1.6, 3.2], "r²SCAN+rVV10": [-1.6, 0.9, 2.7], "optB88-vdW": [0.1, 2.3, 3.8], "RPBE": [0.5, 2.7, 4.2], "range": [2.1, 1.8, 1.5], "range_without_RPBE": [1.7, 1.4, 1.1]}}, "from_the_gas": {"about": "Of an ideal gas that is trapped at every collision, and then either leaves or takes this step, on 15 sites a nm².", "collisions_per_site_and_s_at_10_Pa": [7300.0, 6600.0, 6100.0], "log10_chance_per_collision": {"rev-vdW-DF2": [0.0, 0.0, 0.0], "r²SCAN+rVV10": [0.0, 0.0, 0.0], "optB88-vdW": [0.0, 0.0, 0.0], "RPBE": [0.0, 0.0, 0.0], "range": [0.0, 0.0, 0.0], "range_without_RPBE": [0.0, 0.0, 0.0]}}}, "in_rev-vdW-DF2": {"apart": {"TiF4*": "Ti to 1 Si and 2 Ti; F to 3 Ti; F to 1 Ti (×2)", "TiF3*": "Ti to 3 Si and 4 Ti; F to 1 Ti (×3)", "F*": "F to 3 Ti"}, "along_the_path": {"before": {"eV_against_the_top_on_the_structures_mesh": 0.0, "parting_Ti1–F2_Å": 2.27, "bonded": "Ti to 1 Si and 2 Ti; F to 3 Ti; F to 1 Ti (×2)"}, "top": {"eV_against_the_top_on_the_structures_mesh": 0.0, "parting_Ti1–F2_Å": 2.48, "bonded": "Ti to 1 Si and 2 Ti; F to 3 Ti; F to 1 Ti (×2)"}, "after": {"eV_against_the_top_on_the_structures_mesh": -0.46, "parting_Ti1–F2_Å": 3.08, "bonded": "Ti to 1 Si and 3 Ti; F to 3 Ti; F to 1 Ti (×3)"}}, "at_the_top": {"bonds_to_the_slab_Å": {"Ti1–Si(s)": [2.44], "Ti1–Ti(s)": [2.94, 2.94], "F2–Ti(s)": [2.05, 2.2, 2.2], "F4–Ti(s)": [2.12], "F5–Ti(s)": [2.12]}, "own_bonds_Å": {"Ti1–F2": 2.48, "Ti1–F3": 1.78, "Ti1–F4": 1.9, "Ti1–F5": 1.9}, "bader_charge_e": -1.05, "bader_charges_e": {"Ti1": 1.8, "F2": -0.8, "F3": -0.64, "F4": -0.71, "F5": -0.71}, "work_function_eV": {"clean": 4.54, "with_it": 4.6}, "d_band_centre_of_the_bonded_atoms_when_clean_eV": 0.95, "moment_of_the_cell_μB": {"clean": 2.07, "with_it": 2.45}, "largest_move_of_a_slab_atom_Å": 0.22, "wavenumbers_cm-1": "33 70 115 147 161 179 231 242 247 292 337 383 487 557 696", "structure_Å": "Ti1 0.00 0.00 2.09; F2 0.00 -2.21 0.97; F3 0.00 1.50 3.05; F4 -1.71 -0.82 2.08; F5 1.71 -0.82 2.08; Ti(s) -1.69 -1.19 0.00; Ti(s) 1.69 -1.19 0.00; Si(s) 0.00 0.80 -0.22; Ti(s) 0.00 -3.86 -0.25"}}, "doubts": ["Some of these results are doubtful; see the notes after them."], "notes_on_the_results": {"doubts": ["TiF4* has no spin in r²SCAN+rVV10, which would make the slab a stronger magnet. Its energy includes rev-vdW-DF2's change with spin less the clean slab's, of -0.03 eV.", "TiF4* had the program's warning on its electronic state: unconfirmed state.", "TiF3* has no spin in r²SCAN+rVV10, which would make the slab a stronger magnet. Its energy includes rev-vdW-DF2's change with spin less the clean slab's, of -0.01 eV.", "TiF3* had the program's warning on its electronic state: unconfirmed state.", "F* has no spin in r²SCAN+rVV10, which would make the slab a stronger magnet. Its energy includes rev-vdW-DF2's change with spin less the clean slab's, of -0.04 eV.", "F* had the program's warning on its electronic state: changed order, unconfirmed state.", "On a rigid slab the saddle has no imaginary mode, so its lowest one is left out of the rates.", "The top has no spin in r²SCAN+rVV10, which would make the slab a stronger magnet. Its energy includes rev-vdW-DF2's change with spin less the clean slab's, of -0.02 eV.", "The top had the program's warning on its electronic state: unconfirmed state."]}, "run_times": ["a search for a fragment's poses with the learned potential PET-MAD (95 atoms): 991 s on 16 vCPUs (AMD EPYC).", "a search for a step's saddles with the learned potential PET-MAD (95 atoms): 858 s on 16 vCPUs (Intel Xeon).", "rev-vdW-DF2 search for a saddle and its ends in our DFT code, with the learned potential PET-MAD choosing the steps, 2 runs (95 atoms): 3,690 to 6,028 s each on 16 vCPUs (Intel Xeon).", "rev-vdW-DF2 relaxation of a slab in our DFT code (90 atoms): 360 s on 16 vCPUs (AMD EPYC).", "rev-vdW-DF2 single point on a slab in our DFT code, with a search for lower electronic states, 5 runs (90 to 95 atoms): 38 to 9,352 s each on 16 vCPUs (AMD EPYC, Intel Xeon).", "r²SCAN+rVV10 single point on a slab in our DFT code, with a search for lower electronic states, 2 runs (90 to 95 atoms): 240 to 334 s each on 16 vCPUs (AMD EPYC, Intel Xeon).", "optB88-vdW single point on a slab in our DFT code, with a search for lower electronic states, 2 runs (90 to 95 atoms): 889 to 1,192 s each on 16 vCPUs (AMD EPYC).", "RPBE single point on a slab in our DFT code, with a search for lower electronic states, 2 runs (90 to 95 atoms): 1,175 to 1,562 s each on 16 vCPUs (AMD EPYC, Intel Xeon).", "searches for saddles and their ends with a learned potential, and not DFT (95 atoms): 36 s on one shared H100.", "rev-vdW-DF2 force constants of an adsorbate by finite differences in our DFT code (95 atoms): 1,660 s on 16 vCPUs (Intel Xeon)."]}